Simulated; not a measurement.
{"formula": "Hf3Pd2Zn7", "space_group": "R-3m", "property": "plasma frequency and Fermi velocity", "method": {"name": "r²SCAN", "program": "The DFT code and BoltzTraP2 26.3.1", "known_error": "In our tests on 28 metals, its plasma frequencies missed the measured ones by 13% in the median and were mostly too high, most of all in the magnets Fe and FeSn, at 1.7 and 2.6 times the measured."}, "notes": ["BoltzTraP2 interpolated the bands from 2128 irreducible k-points. The sums over the Fermi surface are at 300 K, without spin–orbit coupling. The plasma frequency is Drude's, unscreened. All electrons are taken to have one mean free path λ, which isn't calculated. Correlations that make electrons heavier are left out.", "These are the figures of the magnetic order that is given, and can change much with that order.", "The remaining notes are on the crystal's structure and ground state.", "r²SCAN can give a metal moments that are too large, or that the real one lacks, and can choose the wrong order."], "values": {"plasma_frequency_eV": 3.97, "rms_fermi_velocity_1e5_m_per_s": 4.29, "resistivity_times_mean_free_path_1e-16_ohm_m2": 14.1, "lowest_plasma_frequency_eV": 3.8, "highest_plasma_frequency_eV": 4.29, "resistivity_times_mean_free_path_along_best_axis_1e-16_ohm_m2": 12.4, "resistivity_times_mean_free_path_along_worst_axis_1e-16_ohm_m2": 15.2, "spin_polarisation_of_current_percent": -5}, "structure": {"cell": {"a": 5.115, "c": 25.202}, "sites": [["Hf", "3a", 0, 0, 0], ["Hf", "6c", 0, 0, 0.1448], ["Pd", "6c", 0, 0, 0.3344], ["Zn", "3b", 0, 0, 0.5], ["Zn", "18h", 0.1641, 0.8359, 0.2489]], "relaxed_in": "r²SCAN", "starting_structure": "a calculated one from the Alexandria database"}, "ground_state": {"method": "r²SCAN", "program": "dft", "energy_above_hull_meV_per_atom": 52, "magnetic_order": "ferromagnetic"}, "notes_on_the_results": {"notes": ["The plasma frequency is 3.80 eV in the ab plane and 4.29 along c, with a root mean square of 3.97.", "The resistivity times λ is 15.2 × 10⁻¹⁶ Ω m² in the ab plane and 12.4 along c, with a harmonic mean of 14.1.", "The mean plasma frequency is 2.74 eV for the majority spin and 2.87 eV for the minority spin, which add in squares. In these sums the two spins have 0.26 and 0.26 states per eV and atom, with root-mean-square velocities of 4.18 and 4.40 × 10⁵ m/s. With one relaxation time, the current's spin polarisation is 5%, in favour of the minority spin."]}, "run_times": {"this_property": ["r²SCAN single point with band energies, 12 runs (12 atoms, 512 k-points, spin-polarised): from 27 s (bands at 58 k-points) to 2.9 min (bands at 320 k-points) on 16 vCPUs, summing to 17 min.", "BoltzTraP2, band interpolation and Boltzmann transport, 5 runs (12 atoms): from 5 s (15 bands, 58 irreducible k-points) to 40 s (16 bands, 2,128 irreducible k-points) on 4 vCPUs (AMD EPYC), summing to 75 s.", "Together these used 4.7 vCPU-hours."]}}